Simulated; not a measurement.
{"material": "amorphous Si₅₀N₃₅H₁₅ at 2.273 g/cm³", "family": "covalent amorphous films", "design": {"base": "Si", "second": "N", "second_percent": 35, "third": "H", "third_percent": 15, "fourth": null, "fourth_percent": 0, "packing": 86}, "nominal_atomic_percent": {"H": 15.0, "N": 35.0, "Si": 50.0}, "method": "Learned potentials (NEPs) cooled 6 melts of about 112 atoms (starting temperature 3500 to 3900 K) at 7.7 to 120 K/ps, at the design's density. Of several coolings of each, the amorphous one of lowest energy was annealed by the learned potential PET-MAD. The amorphous ones were 6 from NEP89. r²SCAN+rVV10 then relaxed each glass's atoms at 0 K. Springs hindered gas molecules from forming while it was hot, and where there is Si they also hinder any O from bonding to C or H. The density is an input. So fast a quench leaves far more dangling bonds than a real film has, and the composition may really crystallise or unmix. VASP then calculated the cells in r²SCAN+rVV10 at one k-point, without spin. A cell counts as relaxed if no force is over 0.15 eV/Å. A learned potential proposes how the ions follow a strain or a field, and directions in which it slides are pinned. That can leave one cell's modulus a fifth too high. The moduli are Voigt's averages, an upper bound. Neighbours are counted within 0.4 Å of the sum of their covalent radii but not across four-membered rings, and their means are over the atoms other than hydrogen. The mean bond length averages each kind of bond's median, and leaves out bonds to hydrogen. The formation energy is from the elements' crystals and molecules, whose runs had their own cutoff and k-meshes, with no correction. The electrons' responses are plain r²SCAN's. The spectrum is of independent electrons on a finer mesh, with the empty bands raised by HSE06's shift. The index is at 633 nm, from ε∞ in a finite field, with that spectrum's dispersion. A defect's absorption can pull a cell's index below √ε∞.", "check_against_measurements": {"summary": "Against measurements on deposited films, at their measured densities, this method's mean error, and its root-mean-square error in a change, were: Young's modulus 15% high and 31% (9 cases, and 4 with no value); index 31% high and 76% (10 cases, and 7 with no value); dielectric constant κ 4% low and 23% (13 cases, and 1 with no value). Over amorphous materials of all sorts, they were 1% high and 2% for 50 bond lengths, and 1% high and 13% for 53 coordination numbers. The index did no better than predicting no change. No formation energy or thermal conductivity was compared.", "properties": {"Young's modulus": {"bar": "missed, with an error in a change of 31%, against a bar of 22% and 143% for predicting no change", "least_change_taken_as_resolved": "37%"}, "dielectric constant κ": {"bar": "missed, with an error in a change of 23%, against a bar of 15% and 40% for predicting no change", "least_change_taken_as_resolved": "27%"}, "mean bond length": {"bar": "missed, with an error in a change of 2.7% among films, against a bar of 2% and 22% for predicting no change", "least_change_taken_as_resolved": "4%"}, "mean coordination number": {"bar": "missed, with an error in a change of 13% (15% among films), against a bar of 10% and 69% for predicting no change", "least_change_taken_as_resolved": "17%"}}, "failed": {"refractive index": "an error in a change of 76%, against a bar of 3.5% and 18% for predicting no change"}}, "density_g_per_cm3": {"mean": 2.273, "standard_error": 0.0, "cells": 6}, "youngs_modulus_gpa": {"mean": 121.088, "standard_error": 4.39, "cells": 6}, "refractive_index": {"mean": 2.583, "standard_error": 0.072, "cells": 3}, "static_dielectric_constant": {"mean": 9.184, "standard_error": 0.37, "cells": 3}, "mean_coordination": {"mean": 3.534, "standard_error": 0.009, "cells": 6}, "mean_bond_length_angstrom": {"mean": 1.929, "standard_error": 0.004, "cells": 6}, "formation_energy_ev_per_atom": {"mean": -0.533, "standard_error": 0.01, "cells": 6}, "pressure_gpa": {"mean": -3.444, "standard_error": 0.388, "cells": 6}, "reuss_lower_bound_on_youngs_modulus_gpa": 114.752, "neighbours": {"H": {"N": {"number": 0.139, "median_distance_angstrom": 1.015}, "Si": {"number": 0.911, "median_distance_angstrom": 1.486}}, "N": {"H": {"number": 0.06, "median_distance_angstrom": 1.015}, "Si": {"number": 2.936, "median_distance_angstrom": 1.754}}, "Si": {"H": {"number": 0.274, "median_distance_angstrom": 1.486}, "N": {"number": 2.054, "median_distance_angstrom": 1.754}, "Si": {"number": 1.583, "median_distance_angstrom": 2.382}}}, "notes_on_the_results": {"remarks": ["Cell 2 gave no response to a field. Its ε∞ was very uneven or far too large, as a level in the gap can make it, and is left out.", "HSE06's highest filled and lowest empty levels at Γ, which may be a defect's, lie 2.06, 0.88, 0.78, 1.29 eV apart in the cells. It puts the six levels on each side of the gap 0.49 eV further apart, on average, than r²SCAN does.", "The cells' own indices are 2.720, 2.482, 2.545.", "These cells' mean spectrum absorbs at the index's wavelength (α is about 40,000 cm⁻¹), so that figure is the real part."]}, "run_times": ["melt and quenches on learned NEPs in LAMMPS, and an anneal on PET-MAD-S 1.6, 6 runs (112 atoms): 2,722 to 2,880 s each on 4 vCPUs (Intel Xeon).", "r²SCAN+rVV10 relaxation in VASP, 6 runs (112 atoms): 470 to 1,614 s each on 16 vCPUs (AMD EPYC, Intel Xeon).", "r²SCAN response to a field in VASP, 4 runs (112 atoms): 1,393 to 2,874 s each on 16 vCPUs (AMD EPYC, Intel Xeon).", "r²SCAN response to a field in VASP (again, by damped steps, as the Born charges had missed their sum rule), 2 runs (112 atoms): 1,829 to 5,872 s each on 16 vCPUs (AMD EPYC, Intel Xeon).", "r²SCAN+rVV10 force constants in VASP, 4 runs (112 atoms): 749 to 994 s each on 16 vCPUs (AMD EPYC, Intel Xeon).", "r²SCAN+rVV10 elastic constants in VASP, 6 runs (112 atoms): 845 to 2,020 s each on 16 vCPUs (AMD EPYC, Intel Xeon).", "HSE06 levels in VASP, 4 runs (112 atoms): 119 to 176 s each on 16 vCPUs (AMD EPYC, Intel Xeon).", "r²SCAN optical spectrum in VASP, 4 runs (112 atoms): 587 to 906 s each on 16 vCPUs (AMD EPYC)."]}